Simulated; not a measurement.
{"formula": "MnSi4P4", "space_group": "P1", "property": "lattice thermal conductivity", "of": {"temperature_K": 300}, "method": {"name": "harmonic phonons by finite displacements in r²SCAN", "program": "Our DFT code for the forces and phonopy 4.13 for the interpolation, with our own scripts for the force constants and sums", "known_error": "In our tests of r²SCAN, 11 of 136 crystals with a measured structure had an imaginary mode, and in 7 crystals whose lowest mode was at 20i to 73i cm⁻¹, VASP's lay within 9 cm⁻¹ of it."}, "notes": ["The electrons are smeared by 0.15 eV, which weakens any anomaly that comes from the Fermi surface.", "The k-points can move a metal's low modes far: in our tests a denser mesh raised one by half in one metal, and made a large imaginary one real in another.", "The spectrum is that of this magnetic state, and weak moments that the real metal lacks could hide an instability.", "Wavevectors q are in the reciprocal axes of the conventional cell.", "The remaining notes are on the crystal's structure and ground state.", "r²SCAN can give a metal moments that are too large, or that the real one lacks, and can choose the wrong order."], "caution": "Some of these results are doubtful; see the notes after them.", "structure": {"cell": {"a": 4.923, "b": 5.604, "c": 6.11, "alpha": 85.63, "beta": 68.17, "gamma": 70.49}, "sites": [["Mn", "1a", 0, 0, 0], ["Si", "1a", 0.2377, 0.3352, 0.4303], ["Si", "1a", 0.3497, 0.593, 0.8815], ["Si", "1a", 0.6796, 0.7691, 0.2158], ["Si", "1a", 0.8438, 0.966, 0.6919], ["P", "1a", 0.1593, 0.0081, 0.3102], ["P", "1a", 0.3332, 0.2175, 0.7633], ["P", "1a", 0.6282, 0.3987, 0.1169], ["P", "1a", 0.7643, 0.6363, 0.561]], "relaxed_in": "r²SCAN", "starting_structure": "a calculated one from the Alexandria database"}, "values": {"conductivity_W_per_m_K": null}, "ground_state": {"method": "r²SCAN", "program": "our DFT code", "energy_above_hull_meV_per_atom": 33, "magnetic_order": "ferromagnetic"}, "notes_on_the_results": {"notes": ["No conductivity was calculated, since the Boltzmann equation needs every phonon to be real.", "The imaginary modes weren't calculated again with more k-points, although too few can make one where the bands are steep.", "There are imaginary modes at 4 of the 8 wavevectors that were calculated. The lowest calculated mode is 165i cm⁻¹ at q = (1/2, 1/2, 1/2). It has 51% of its kinetic energy on Si and 41% on P. Si moves furthest. So in r²SCAN the crystal would distort at 0 K, but that functional can invent such a mode in a magnetic metal. In our test it gave a stable ferromagnet (hcp Co) a mode of about 250i cm⁻¹ in two codes, where PBEsol has a real one at 266 cm⁻¹."]}, "run_times": {"this_property": ["Our DFT code, r²SCAN single point, 244 runs (spin-polarised): from 34 s (9 atoms, 576 k-points) to 1.9 min (18 atoms, 288 k-points) on 16 vCPUs (AMD EPYC), summing to 5.0 h.", "phonopy, phonon spectrum and thermal properties from given force constants (9 atoms): 2 s on 4 vCPUs (Intel Xeon).", "phonopy, phonon density of states from given force constants (9 atoms): 1 s on 4 vCPUs (Intel Xeon).", "Together these used 81 vCPU-hours."]}}